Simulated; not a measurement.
{"formula": "Ag2GeSiS4", "space_group": "Pmn2_1", "property": "relaxed structure and formation energy", "method": {"name": "r²SCAN", "program": "dft", "known_error": "On compounds other than oxides and halides in our tests, it missed measured formation enthalpies by 0.06 eV per atom and volumes by 1.6% on average. Its competing phases and elements may have used any of our builds. Put on one zero, their energies agreed within 0.13 meV per atom in nine of ten, but about one magnetic run in fifty ended in another state."}, "notes": ["A learned potential took the relaxation's first steps, and DFT finished it. No distortion of lower symmetry was looked for, except any that an order of spins or orbitals brings, so the crystal may be unstable against one.", "The hull is built from a list of measured and predicted phases of these elements, in the same method. Most of those were relaxed by a learned potential and then loosely by DFT, which in a few left the potential's cell as it was.", "In our tests the cohesive energies of 22 transition metals missed by 0.4 eV per atom on average, and a compound carries its elements' errors in proportion.", "A label such as S1 counts that element's sites, in the structure's order.", "Our list of phases has no other structure of this formula, so none was compared.", "r²SCAN puts Cu's and Ag's filled d levels too high, so such a compound's gap is typically 0.6 to 1.1 eV too narrow, and can close."], "values": {"formation_energy_eV_per_atom": -0.395, "energy_above_hull_meV_per_atom": 40, "cohesive_energy_eV_per_atom": 3.66, "band_gap_eV": 2.02, "gap_is_direct": false, "least_direct_gap_eV": 2.17, "density_g_per_cm3": 4.24, "volume_Å3_per_atom": 21.77, "magnetic_order": "none", "dimensions_of_bonding": 3, "is_polar": true, "nearest_neighbours_Å": {"Si–S": 2.11, "Ge–S": 2.4, "Ag–S": 2.53}, "neighbours": {"Ag": "4 S at 2.53 to 2.62 Å [AgS₄ tetrahedron, angles 100 to 118°]", "Ge": "4 S (1 at 2.40, 1 at 2.47 and 2 at 2.69 Å) [GeS₄, with angles of 97, 99, 100 and 150°]", "Si": "4 S (2 at 2.11, 1 at 2.16 and 1 at 2.18 Å) [SiS₄ tetrahedron, angles 106 to 116°]", "S1": "1 Si at 2.16 Å, 1 Ge at 2.47 Å and 2 Ag at 2.56 Å", "S2": "1 Si at 2.18 Å, 1 Ge at 2.40 Å and 2 Ag at 2.59 Å", "S3": "1 Si at 2.11 Å, 2 Ag at 2.53 and 2.62 Å and 1 Ge at 2.69 Å"}, "shortest_distances_of_other_pairs_Å": {"Ag–Ge": 3.65, "Ag–Si": 3.73, "Ge–Si": 3.74, "Ag–Ag": 3.96}, "lowest_mixture_of_other_formulas": [{"formula": "GeS2", "space_group": "P2_1/c", "share_of_atoms": 0.375, "formation_energy_eV_per_atom": -0.402, "structure_is_from": "the Materials Project"}, {"formula": "SiS2", "space_group": "Ibam", "share_of_atoms": 0.375, "formation_energy_eV_per_atom": -0.759, "structure_is_from": "the Materials Project"}, {"formula": "Ag", "share_of_atoms": 0.25}], "energy_above_that_mixture_meV_per_atom": 40}, "structure": {"cell": {"a": 8.786, "b": 6.511, "c": 6.09}, "sites": [["Ag", "4b", 0.2518, 0.1948, 0], ["Ge", "2a", 0, 0.2856, 0.4673], ["Si", "2a", 0, 0.6555, 0.9978], ["S", "2a", 0, 0.3481, 0.8667], ["S", "2a", 0, 0.6392, 0.3556], ["S", "4b", 0.2039, 0.8063, 0.9109]], "relaxed_in": "r²SCAN", "before_relaxation": {"source": "a calculated one from the Alexandria database", "space_group": "Pmn2_1", "cell": {"a": 8.789, "b": 6.605, "c": 6.179}, "sites": [["Ag", "4b", 0.2484, 0.1953, 0], ["Ge", "2a", 0, 0.2976, 0.4622], ["Si", "2a", 0, 0.662, 0.9937], ["S", "2a", 0, 0.3568, 0.8648], ["S", "2a", 0, 0.6507, 0.3486], ["S", "4b", 0.2055, 0.8103, 0.9059]]}}, "notes_on_the_results": {"notes": ["Through its 4 S, Ag shares corners with 4 Ag (Ag–S–Ag 101 to 120°), 4 Ge and 4 Si. Through its 4 S, Ge shares corners with 8 Ag and 4 Si. Through its 4 S, Si shares corners with 8 Ag and 4 Ge.", "The formation energy is relative to fcc Ag, diamond Ge, diamond Si and orthorhombic S₈.", "No moments survive from a start with parallel spins.", "The band gap is indirect, from a point near k = (0.46, 0.5, 0.01) to a point near k = (0, 0.5, 0.4). The least direct gap lies at the zone-boundary point k = (0, 0.5, 0). Here k is in the reciprocal axes of the conventional cell."]}, "run_times": {"relaxation_and_ground_state": ["The learned potential PET-MAD, first guess at the structure, which DFT may not use (16 atoms): 12 s on 4 vCPUs (AMD EPYC).", "r²SCAN single point, 2 runs (16 atoms): 27 s (36 k-points, spin-polarised) and 30 s (120 k-points) on 4 vCPUs (AMD EPYC).", "r²SCAN relaxation (16 atoms, 36 k-points, 8 steps): 40 s on 4 vCPUs (AMD EPYC).", "r²SCAN single point with band energies, 2 runs (16 atoms, 36 k-points): 13 s (bands at 46 k-points) and 29 s (bands at 67 k-points) on 16 vCPUs (AMD EPYC).", "r²SCAN single point with band energies, 4 runs (16 atoms, 36 k-points): from 23 s (bands at 15 k-points) to 34 s (bands at 30 k-points) on 4 vCPUs (AMD EPYC), summing to 1.8 min.", "Together these used 26 vCPU-minutes."]}}